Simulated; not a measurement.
{"formula": "YAg2BiS4", "space_group": "P2/m", "property": "band gap under pressure", "method": {"name": "r²SCAN, from cells of slightly less and more volume with the shape and atoms relaxed, at 0 K", "program": "dft", "known_error": "In our tests of r²SCAN on nine mostly stiff crystals without moments, the gap's dE/d ln V was on average 1.0 eV from the measured one and its dE/dP 7 meV per GPa, though a soft crystal's error per GPa can be many times that."}, "notes": ["The slopes leave out spin–orbit coupling, which can change them.", "The remaining notes are on the crystal's structure and ground state.", "r²SCAN puts Cu's and Ag's filled d levels too high, so such a compound's gap is typically 0.6 to 1.1 eV too narrow, and can close.", "With spin–orbit coupling a gap in r²SCAN is usually too narrow, so it needn't be nearer the real one than the gap without."], "caution": "Some of these results are doubtful; see the notes after them.", "values": {"gap_slope_with_pressure_meV_per_GPa": -30.7, "gap_slope_with_log_volume_eV": 2.03, "least_direct_gap_slope_with_log_volume_eV": 0.25, "hydrostatic_bulk_modulus_GPa": 66.0}, "structure": {"cell": {"a": 6.665, "b": 4.013, "c": 6.997, "beta": 110.72}, "sites": [["Ag", "1a", 0, 0, 0], ["Ag", "1f", 0, 0.5, 0.5], ["Y", "1e", 0.5, 0.5, 0], ["Bi", "1g", 0.5, 0, 0.5], ["S", "2m", 0.2561, 0, 0.756], ["S", "2n", 0.2485, 0.5, 0.2413]], "relaxed_in": "r²SCAN", "starting_structure": "a calculated one from the Alexandria database"}, "ground_state": {"method": "r²SCAN", "program": "dft", "energy_above_hull_meV_per_atom": 26, "band_gap_eV": 1.0, "band_gap_with_spin_orbit_eV": 0.74, "magnetic_order": "none"}, "notes_on_the_results": {"notes": ["With 2% less and more volume (steps of 0.02 in ln V), and the shape and atoms relaxed, the pressure changes by +1.39 and −1.25 GPa, which is a bulk modulus of 66.0 GPa. Each 1% of volume changes a by 0.58%, b by 0.20% and c by 0.23%, and the angles too.", "The r²SCAN gap changes by −41 meV when squeezed and by +40 meV when stretched, so dE/d ln V is 2.03 eV and dE/dP is −30.7 meV per GPa.", "The least direct gap changes by −6 meV when squeezed and by +4 meV when stretched, so its dE/d ln V is 0.25 eV and its dE/dP is −3.7 meV per GPa.", "A slope of under 1 eV in the volume is within the method's error, so even its sign is unsure."]}, "run_times": {"this_property": ["r²SCAN relaxation in a fixed cell, 9 runs (8 atoms, 240 k-points): from 6 s (1 step) to 13 s (3 steps) on 16 vCPUs (AMD EPYC), summing to 92 s.", "r²SCAN single point with band energies, 3 runs (8 atoms, 54 k-points): from 13 s (bands at 73 k-points) to 15 s (bands at 62 k-points) on 4 vCPUs (AMD EPYC), summing to 42 s.", "Together these used 27 vCPU-minutes."]}}